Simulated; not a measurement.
{"formula": "C13H23N3O3", "space_group": "P1", "property": "refractive index and optical absorption", "method": {"name": "r²SCAN+rVV10 by independent particles, moved to HSE06's gap, without excitons, local fields, phonons or spin–orbit coupling", "program": "dft", "known_error": "In our tests on three crystals of molecules or rare-gas atoms the refractive index was 6 to 9% too high, partly because their relaxed cells are denser than the measured ones."}, "notes": ["The onsets rest on HSE06's gap, which is too narrow in such crystals, and leave out excitons, which lower a real edge and so take back much of that error, or reverse it. In our two tests, that gap lay 0.3 and 0.4 eV above the measured edge of absorption.", "Coordinates of k are in the reciprocal axes of the conventional cell.", "The remaining notes are on the crystal's structure and ground state.", "In a crystal of molecules, the gap in r²SCAN+rVV10 was typically 35 to 45% narrower than by G₀W₀ in our tests."], "structure": {"cell": {"a": 5.677, "b": 7.832, "c": 9.093, "alpha": 115.34, "beta": 98.61, "gamma": 101.73}, "sites": [["C", "1a", 0, 0, 0], ["C", "1a", -0.0052, 0.877, 0.8143], ["C", "1a", 0.0041, 0.5841, 0.5739], ["C", "1a", 0.0489, 0.5724, 0.8385], ["C", "1a", 0.0238, 0.381, 0.5478], ["C", "1a", 0.1586, 0.4216, 0.7233], ["C", "1a", 0.2683, 0.0694, 0.1102], ["C", "1a", 0.417, 0.7599, 0.3295], ["C", "1a", 0.457, 0.0722, 0.5704], ["C", "1a", 0.5303, 0.5959, 0.2416], ["C", "1a", 0.7536, 0.5659, 0.4714], ["C", "1a", 0.8179, 0.8841, 0.0576], ["C", "1a", 0.9204, 0.1815, 0.0166], ["H", "1a", 0.0427, 0.2708, 0.9775], ["H", "1a", 0.1588, 0.6603, 0.5442], ["H", "1a", 0.1645, 0.6602, 0.968], ["H", "1a", 0.1276, 0.2887, 0.7386], ["H", "1a", 0.1247, 0.3228, 0.4541], ["H", "1a", 0.2819, 0.1756, 0.2398], ["H", "1a", 0.3279, 0.9479, 0.1148], ["H", "1a", 0.2822, 0.0125, 0.5921], ["H", "1a", 0.3989, 0.1427, 0.0631], ["H", "1a", 0.359, 0.4869, 0.7474], ["H", "1a", 0.4239, 0.1576, 0.5051], ["H", "1a", 0.3867, 0.4581, 0.2033], ["H", "1a", 0.5943, 0.1704, 0.6914], ["H", "1a", 0.5615, 0.5994, 0.1271], ["H", "1a", 0.6326, 0.8171, -0.032], ["H", "1a", 0.7208, 0.9107, 0.5332], ["H", "1a", 0.7305, 0.137, 0.9387], ["H", "1a", 0.8002, 0.9861, 0.1802], ["H", "1a", 0.8827, 0.7702, 0.0735], ["H", "1a", 0.9253, 0.2732, 0.1481], ["H", "1a", 0.8647, 0.4982, 0.8411], ["H", "1a", 0.8366, 0.278, 0.5064], ["H", "1a", 0.9252, 0.6594, 0.3228], ["O", "1a", 0.201, 0.7439, 0.2621], ["O", "1a", 0.5584, 0.5147, 0.5054], ["O", "1a", 0.9703, 0.9482, 0.7163], ["N", "1a", 0.0222, 0.6944, 0.7552], ["N", "1a", 0.5568, 0.9152, 0.4744], ["N", "1a", 0.759, 0.6042, 0.3407]], "relaxed_in": "r²SCAN+rVV10", "starting_structure": "a measured one from the Crystallography Open Database"}, "values": {"refractive_index_at_long_wavelengths": 1.6, "electronic_permittivity": 2.55, "refractive_index_at_589_nm": 1.61, "refractive_index_at_589_nm_by_polarisation": {"at 18° from a": 1.59, "at 43° from b": 1.61, "at 30° from c": 1.64}, "birefringence_at_long_wavelengths": 0.043, "birefringence_at_589_nm": 0.047, "abbe_number": 55, "onset_of_direct_absorption_at_1_per_μm_eV": 6.2, "onset_above_band_gap_eV": 0.09, "onset_of_direct_absorption_at_10_per_μm_eV": 6.23, "direct_absorption_at_589_nm_per_μm": 0, "efficiency_of_an_ideal_solar_cell_0.5_μm_thick_by_direct_absorption_percent": 0.0}, "ground_state": {"method": "r²SCAN+rVV10", "program": "dft", "energy_above_hull_meV_per_atom": 111, "magnetic_order": "none"}, "notes_on_the_results": {"notes": ["Every transition is moved up by 1.15 eV, which makes the least direct gap 6.20 eV, as in HSE06. The band gap in HSE06 is 6.12 eV, and without phonons nothing is absorbed between the two.", "The transition across r²SCAN+rVV10's least direct gap, at a point near k = (0.14, −0.2, 0.28), is weak: its Kane energy 2|p|²/m is 0.41 eV, as a mean over polarisations. No transition at that point up to 3.0 eV higher has a mean Kane energy of 1 eV. But absorption is strong just above that gap, so the transition across the least direct gap doesn't describe the edge.", "The polarisations' onsets lie close together: their spread, from where one reaches 1 per μm to where all do, is 0.03 eV.", "Up to 13 eV, the mean ε₂, smoothed by 0.1 eV, has peaks of 0.92 at 6.3 eV, 1.5 at 7.1 eV, 0.70 at 7.9 eV and 1.6 at 9.5 eV.", "The remaining notes are on the crystal's structure and ground state.", "Its volume ends 8% smaller than in the measured structure from which it began. The calculation leaves out thermal and zero-point expansion."]}, "run_times": {"this_property": ["HSE06 single point with band energies (42 atoms, 18 k-points, bands at 8 k-points): 27 s on 16 vCPUs (AMD EPYC).", "r²SCAN+rVV10 single point with independent-particle optics (42 atoms, 60 k-points, 146 bands, k·p interpolation between the k-points): 41 s on 16 vCPUs (AMD EPYC).", "r²SCAN+rVV10 single point with independent-particle optics (42 atoms, 60 k-points, 1 k-point for the optics, 64 empty bands): 38 s on 16 vCPUs (AMD EPYC).", "Together these used 28 vCPU-minutes."]}}